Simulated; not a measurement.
{"formula": "UOs3B2", "space_group": "P6/mmm", "property": "electric field gradients and quadrupole couplings", "method": {"name": "r²SCAN", "program": "dft", "known_error": "These runs use the DFT code's usual PAW data, as the ground state did."}, "notes": ["The gradients are for atoms at rest. Vzz is the tensor's principal value of largest size. A coupling is the size of eQVzz/h, for the isotope's tabulated quadrupole moment Q (Stone, IAEA, INDC(NDS)-0833, 2021).", "Spin–orbit coupling is left out, which can move the gradients at and beside U and Os. In our tests it moved some heavy elements' by next to nothing, and Bi's in Bi₂Se₃ by over half.", "We haven't compared a gradient at Os with measurement, so the known error doesn't cover it.", "The remaining notes are on the crystal's structure and ground state.", "A partly filled 5f shell has several states in r²SCAN, and a calculation can end in one that is up to 0.1 eV per atom above the lowest, with another gap and another ranking of the magnetic orders. In our tests, r²SCAN's volumes for metals with moments on uranium ran from 4% too small to 7% too large.", "DFT can miss strong correlation in the 5f bands of uranium, so the real states at the Fermi level may be quite different.", "r²SCAN can give a metal moments that are too large, or that the real one lacks, and can choose the wrong order."], "caution": "Some of these results are doubtful; see the notes after them.", "structure": {"cell": {"a": 5.529, "c": 2.984}, "sites": [["U", "1a", 0, 0, 0], ["Os", "3g", 0.5, 0, 0.5], ["B", "2c", "1/3", "2/3", 0]], "relaxed_in": "r²SCAN", "starting_structure": "a measured one from the Crystallography Open Database"}, "values": {"sites": {"U": {"Vzz_1e21_V_per_m2": null}, "Os": {"Vzz_1e21_V_per_m2": -11.9, "asymmetry": 0.77, "Vzz_axis": "at right angles to c", "isotope": "189Os", "quadrupole_coupling_size_MHz": 247, "highest_NQR_line_MHz": 135}, "B": {"Vzz_1e21_V_per_m2": -0.02}}}, "ground_state": {"method": "r²SCAN", "program": "dft", "energy_above_hull_meV_per_atom": 0, "magnetic_order": "antiferromagnetic"}, "notes_on_the_results": {"notes": ["In 10²¹ V/m², Vzz comes out as +65.2 (asymmetry 0.02) at U. That isn't given as a value, since the f shell may be partly filled, and this calculation can't be relied on for which of its orbitals are filled.", "By Löwdin's projections in the DFT code, Os's d orbitals hold 6.84 electrons, and dxy + dx²−y² − (dxz + dyz)/2 − dz² is +0.20, with z along the axis of Vzz. These counts move charge from anions to cations, so they compare only between sites with like neighbours, and to about 0.03 electron. A positive imbalance makes Vzz more positive, but uneven p orbitals, which aren't counted, often outweigh it.", "At B, a coarser mesh of k-points may change the gradient by up to a quarter, or by 0.04 × 10²¹ V/m² where it is small.", "At B the asymmetry comes out as 0.04, and 11B's coupling and highest NQR line as 0.025 and 0.012 MHz. Only Vzz is given as a value, and it shows only that the gradient is near zero, since in a metal so small a one may be mostly the k-mesh's noise.", "The gradients are those of the magnetic state, whose order, uneven filling of the orbitals or slight distortion can give a site a gradient or an asymmetry that the structure's symmetry forbids. Where it makes a site's atoms differ, the largest is given. Vzz runs from −11.9 to −11.4 at Os. An NQR line leaves out the hyperfine field of that order, which would split it.", "The remaining notes are on the crystal's structure and ground state.", "The ground state's moments on uranium are the spins alone, without the orbital moments that spin–orbit coupling brings. The real moments on uranium, and their order, may be quite different, and in many such metals they vanish."]}, "run_times": {"this_property": ["r²SCAN single point with electric field gradients (12 atoms, 1,200 k-points, spin-polarised): 66 s on 16 vCPUs (Intel Xeon).", "r²SCAN single point with electric field gradients on a coarser k-mesh as a check (12 atoms, 546 k-points, spin-polarised): 4.7 min on 4 vCPUs (Intel Xeon).", "r²SCAN single point (12 atoms, 850 k-points, spin-polarised): 73 s on 16 vCPUs (AMD EPYC).", "Together these used 56 vCPU-minutes."]}}